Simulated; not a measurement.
{"formula": "Cs2Zn2S3", "space_group": "C2/m", "property": "refractive index and optical absorption", "method": {"name": "r²SCAN+rVV10 by independent particles, moved to HSE06's gap, without excitons, local fields, phonons or spin–orbit coupling", "program": "dft", "known_error": "In our tests on 54 crystals with direct gaps over 1.2 eV, it missed the refractive index measured below the gap by 3% on average, while Abbe numbers were about a quarter too high, and absorption near the edge was often only half the measured."}, "notes": ["The onsets share the error of HSE06's gap. In our tests on 150 semiconductors to which it gave 1 to 4 eV, HSE06 missed the measured gap by 0.3 eV on average, and was up to about 1 eV too narrow in ionic ones.", "The remaining notes are on the crystal's structure and ground state.", "The gap in r²SCAN+rVV10 is typically 20 to 30% too narrow, by our tests."], "values": {"refractive_index_at_long_wavelengths": 2.12, "electronic_permittivity": 4.51, "refractive_index_at_589_nm": 2.21, "refractive_index_at_589_nm_by_polarisation": {"perpendicular to the ab plane": 2.16, "along b": 2.22, "along a": 2.25}, "birefringence_at_long_wavelengths": 0.071, "birefringence_at_589_nm": 0.09, "abbe_number": 17, "onset_of_direct_absorption_at_1_per_μm_eV": 3.24, "onset_above_band_gap_eV": 0.19, "onset_of_direct_absorption_at_10_per_μm_eV": 4.34, "direct_absorption_at_589_nm_per_μm": 0, "efficiency_of_an_ideal_solar_cell_0.5_μm_thick_by_direct_absorption_percent": 2.7}, "structure": {"cell": {"a": 13.152, "b": 4, "c": 8.559, "beta": 123.6}, "sites": [["Cs", "4i", 0.4259, 0, 0.644], ["Zn", "4i", 0.1919, 0, 0.064], ["S", "2a", 0, 0, 0], ["S", "4i", 0.1951, 0, 0.7826]], "relaxed_in": "r²SCAN+rVV10", "starting_structure": "a calculated one from the Alexandria database"}, "ground_state": {"method": "r²SCAN+rVV10", "program": "dft", "energy_above_hull_meV_per_atom": 53, "magnetic_order": "none"}, "notes_on_the_results": {"notes": ["Every transition is moved up by 0.63 eV, which makes the least direct gap 3.06 eV, as in HSE06. That is also its band gap, to within 0.02 eV.", "The transition across r²SCAN+rVV10's least direct gap, at Γ, is weak: its Kane energy 2|p|²/m is 1.00 eV, as a mean over polarisations. The first transition at that point whose mean Kane energy is 1 eV or more lies 0.56 eV higher.", "Some polarisation reaches 1 per μm at 3.09 eV, and at 3.65 eV all of them do, a spread of 0.55 eV. The first polarisation lies along b and the last nearly perpendicular to the ab plane, 90° apart.", "Up to 10 eV, the mean ε₂, smoothed by 0.1 eV, has a peak of 6.7 at 7.1 eV.", "Sunlight (AM1.5G) offers 1.6 mA/cm² above the band gap of 3.04 eV, of which a film 500 nm thick on a mirror, with no reflection at its front, absorbs 1.1. With only the radiative loss of a perfect absorber with that gap, a film's efficiency would be 2.7%."]}, "run_times": {"this_property": ["HSE06 single point with band energies (7 atoms, 54 k-points, bands at 3 k-points): 12 s on 16 vCPUs (Intel Xeon).", "r²SCAN+rVV10 single point with independent-particle optics (7 atoms, 108 k-points, 65 bands, k·p interpolation between the k-points): 25 s on 4 vCPUs (Intel Xeon).", "r²SCAN+rVV10 single point with independent-particle optics (7 atoms, 108 k-points, 1 k-point for the optics, 14 empty bands): 18 s on 4 vCPUs (Intel Xeon).", "Together these used 6.1 vCPU-minutes."]}}